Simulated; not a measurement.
{"material": "Cu₄Al", "family": "compounds of solder joints and wire bonds", "design": {"compound": "Cu4Al", "pad": "Cu", "solder": "Al"}, "formula": "Cu4Al", "started_from": "a structure of the plain compound from a list of calculated crystals, which a learned potential may have relaxed", "space_group_of_that_start": "P2_13", "method": "r²SCAN, at 0 K, with the cell and atoms relaxed and without spin–orbit coupling", "check_against_measurements": {"summary": "For plain compounds the change of volume passed its check against diffraction, where differences between two missed by 1.6 percentage points (root mean square, 106 crystals), or 2.1 for those of Fe and Co (19). Differences in the heat missed calorimetry's by 11 kJ for each mole of atoms on 44 crystals, and by 9 on 8 of Fe and Co. Young's modulus was compared with measurements on 15, one of them calculated in another structure, while Fe₃Al, tried later, gave no value. The energy above rivals is unchecked.", "properties": {"change of volume": {"bar": "met", "least_change_taken_as_resolved": "2.2 percentage points"}, "heat of reaction": {"bar": "missed, with an error in a change of 11 kJ for each mole of atoms, against a bar of 8 and 27 for predicting no change", "least_change_taken_as_resolved": "11.1 kJ/mol of atoms"}, "Young's modulus": {"bar": "missed, with an error in a ratio of a factor of 1.33, against a bar of 1.22 and 1.58 for predicting no change", "least_change_taken_as_resolved": "34%"}}}, "warnings": "The compound is in the lowest of the ordered structures that were tried, which isn't always the one that is known, and it may form only when hot or under pressure. Most measured compounds of Cu, Ni, Fe and Co give out more heat than is calculated, so a positive heat needn't mean that one doesn't form. The rivals are the elements and a list of binary compounds, calculated in the same way, with no solid solutions or ternary compounds. Phonons aren't tested.", "volume_change_on_forming_from_the_solid_elements_percent": -1.2, "heat_of_formation_kJ_per_mole_of_atoms": -12.02, "energy_above_its_rivals_kJ_per_mole_of_atoms": 3.56, "rivals_lowest_mixture_by_shares_of_the_atoms": {"Cu": 0.2, "Cu3Al": 0.8}, "largest_move_of_an_atom_on_relaxing_angstrom": 0.01, "largest_strain_of_the_cells_shape_percent": 0.0, "passes_the_test_of_stability": true, "test_of_stability": "On relaxing, no atom moves by over 0.6 Å and the cell's shape strains by at most 12%. The crystal also lies at most 5 kJ for each mole of atoms above its rivals, or, if the compound without additives already lies above its own rivals, at most 5 kJ more than that.", "volume_cubic_angstrom_per_atom": 12.187, "density_g_per_cm3": 7.662, "structure_before_relaxing": {"cell_angstrom": [[6.3037, 0.0, 0.0], [0.0, 6.3037, 0.0], [0.0, 0.0, 6.3037]], "symbols": ["Al", "Al", "Al", "Al", "Cu", "Cu", "Cu", "Cu", "Cu", "Cu", "Cu", "Cu", "Cu", "Cu", "Cu", "Cu", "Cu", "Cu", "Cu", "Cu"], "fractional_positions": [[0.44002, 0.94002, 0.55998], [0.94002, 0.55998, 0.44002], [0.55998, 0.44002, 0.94002], [0.05998, 0.05998, 0.05998], [0.80874, 0.30874, 0.19126], [0.30874, 0.19126, 0.80874], [0.19126, 0.80874, 0.30874], [0.69126, 0.69126, 0.69126], [0.04818, 0.87581, 0.70115], [0.29885, 0.54818, 0.62419], [0.37581, 0.79885, 0.95182], [0.54818, 0.62419, 0.29885], [0.79885, 0.95182, 0.37581], [0.87581, 0.70115, 0.04818], [0.95182, 0.37581, 0.79885], [0.70115, 0.04818, 0.87581], [0.62419, 0.29885, 0.54818], [0.45182, 0.12419, 0.20115], [0.20115, 0.45182, 0.12419], [0.12419, 0.20115, 0.45182]]}, "structure_after_relaxing": {"cell_angstrom": [[6.2466, 0.0, 0.0], [0.0, 6.2466, 0.0], [0.0, 0.0, 6.2466]], "symbols": ["Al", "Al", "Al", "Al", "Cu", "Cu", "Cu", "Cu", "Cu", "Cu", "Cu", "Cu", "Cu", "Cu", "Cu", "Cu", "Cu", "Cu", "Cu", "Cu"], "fractional_positions": [[0.43982, 0.93982, 0.56018], [0.93982, 0.56018, 0.43982], [0.56018, 0.43982, 0.93982], [0.06018, 0.06018, 0.06018], [0.80866, 0.30866, 0.19134], [0.30866, 0.19134, 0.80866], [0.19134, 0.80866, 0.30866], [0.69134, 0.69134, 0.69134], [0.04761, 0.87527, 0.70077], [0.29923, 0.54761, 0.62473], [0.37527, 0.79923, 0.95239], [0.54761, 0.62473, 0.29923], [0.79923, 0.95239, 0.37527], [0.87527, 0.70077, 0.04761], [0.95239, 0.37527, 0.79923], [0.70077, 0.04761, 0.87527], [0.62473, 0.29923, 0.54761], [0.45239, 0.12473, 0.20077], [0.20077, 0.45239, 0.12473], [0.12473, 0.20077, 0.45239]]}, "hill_moduli_GPa": {"young": 145.7, "bulk": 144.9, "shear": 54.7}, "elastic_constants_in_the_relaxed_structures_axes_GPa": [[197.3, 118.7, 118.7, 0.0, 0.0, 0.0], [118.7, 197.3, 118.7, 0.0, 0.0, 0.0], [118.7, 118.7, 197.3, 0.0, 0.0, 0.0], [0.0, 0.0, 0.0, 68.2, 0.0, 0.0], [0.0, 0.0, 0.0, 0.0, 68.2, 0.0], [0.0, 0.0, 0.0, 0.0, 0.0, 68.2]], "elasticity": "Voigt order xx, yy, zz, yz, xz, xy, with engineering shears, from stresses under strains of about 1% with the atoms relaxed. The moduli are Hill's means for random grains.", "run_times": ["r²SCAN relaxation of the cell, 2 runs (20 atoms): 32 to 48 s each on 16 vCPUs (AMD EPYC, Intel Xeon).", "r²SCAN relaxation in a strained cell, 3 runs (20 atoms): 198 to 373 s each on 16 vCPUs (AMD EPYC).", "r²SCAN bands in the DFT code (20 atoms): 25 s on 16 vCPUs (AMD EPYC)."]}